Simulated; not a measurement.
{"fragment": "AlFI", "formula": "AlFI", "face": "Al₃Ti(110)", "about": "Part of a network of reactions for the thermal atomic layer deposition of Al3Ti on itself. The slab was cut from the crystal at rev-vdW-DF2's lattice (a = 3.833, c = 8.610 Å), and is 8.1 Å thick, with its lowest 57% of atoms held and Al outermost. In rev-vdW-DF2 it had the lowest surface energy of 23 endings of 9 low-index faces that aren't polar, each in its smallest cell, at chemical potentials midway between those of the film's equilibria with its two neighbouring solids. In rev-vdW-DF2's tests of this slab with Cl, CO and an adatom, a finer k-mesh than the energies' moved an energy of adsorption by up to 0.03 eV (1.9%), a wider cell (where the site was the same) by 0.007 eV (0.5%), and more held layers by 0.07 eV (4.5%), where the percentages are of those energies' mean size.", "method": "Plane-wave PAW DFT. rev-vdW-DF2 made the structures and vibrations, from starts that learned potentials proposed, and r²SCAN+rVV10, optB88-vdW and RPBE are single points on those structures. optB88-vdW is close kin to rev-vdW-DF2, so their agreement shows little, and RPBE has no dispersion, so it binds large fragments too weakly. A star marks what is adsorbed. Each fragment is alone in its cell on a clean face, where a film that grows is crowded and rough. Energies are electronic, with no zero-point energy unless they say so. The slab is Al66Ti18, with its lowest 48 atoms held, in a cell of 1.40 nm² by 25 Å, with a dipole correction. Its k-mesh is 2×2 shifted for structures and 3×3 shifted for energies, which are extrapolated from a Gaussian smearing of 0.2 eV. Each energy had a search for lower electronic states. rev-vdW-DF2's also tested for a magnet, and the other methods have spin only where it found one. Free molecules and solids were relaxed in rev-vdW-DF2 too, in cells and meshes of their own, and each method has one cutoff for them and the slab. Atoms count as bonded within 1.22 times the sum of their covalent radii plus 0.1 Å, and hollows of different stacking aren't told apart. Wavenumbers are with the slab held still, so by the reduced mass the stretch of a bond to one of its atoms is too low, by up to about half where that atom is much the lighter.", "search": "The learned potential PET-MAD relaxed 112 starts, which were made by docking it at random sites. It then tried 64 changes to the lowest. Another learned potential relaxed 144 more starts. DFT relaxed 4 of the proposed structures.", "known_errors": ["Against 9 binding energies of H, O and small molecules on Ru, Rh and Ir, derived from measurements, the mean absolute error was 0.33 eV (29% of the mean size) in rev-vdW-DF2, 0.49 (43%) in r²SCAN+rVV10, 0.33 (29%) in optB88-vdW and 0.29 (25%) in RPBE. In rev-vdW-DF2, all of them were too strong. RPBE's error is mostly that of NH₃ and two alkanes, which it binds too weakly or not at all. In rev-vdW-DF2, 7 differences between them of over 0.2 eV (0.61 on average) were 25% off, and 100% had the right sign. So rev-vdW-DF2 missed our pass mark (0.2 eV and 25%, with differences under 50% off and 85% right in sign). Trends between faces are barely tested. No measured case had a halogen, a precursor or a large ligand, or was on Mo or a compound.", "In all 26 whole reactions that were checked against tabulated enthalpies (of metal halides, carbonyls and RuO₄), all four methods put the way from the gaseous precursor to the film too far uphill, by a mean 1.6 to 1.9 eV a molecule (47% to 57% of the mean size). Their spread doesn't show this error, and how it's shared among the steps is unknown.", "A random 75 early fragments were searched again, about three times as hard and from another seed. In rev-vdW-DF2 that found a state over 0.1 eV lower (3% of a mean formation energy) in 6 of them, by at most 0.8 eV. The larger ones among them had had about 50 to 65 starts on PET-MAD, where later ones have 112."], "first_starts_that_became_something_else_on_PET-MAD": {"AlF* + I*": 7, "AlI* + F*": 3}, "formation_energy_eV": {"reaction": "Al(solid) + HF(g) + HI(g) → AlFI* + H2(g)", "rev-vdW-DF2": -3.68, "r²SCAN+rVV10": -3.86, "optB88-vdW": -3.88, "RPBE": -3.1, "range": "0.78 eV, 21% of their mean size (0.20 eV without RPBE)", "signs": "agree"}, "in_rev-vdW-DF2": {"bonded": "Al to 4 Al and 1 Ti; F to 1 Al", "bonds_to_the_slab_Å": {"Al1–Ti(s)": [2.59], "Al1–Al(s)": [2.77, 2.87, 2.92, 3.02], "F2–Al(s)": [1.95]}, "own_bonds_Å": {"Al1–F2": 1.84, "Al1–I3": 2.55}, "bader_charge_e": -0.73, "bader_charges_e": {"Al1": 0.95, "F2": -0.97, "I3": -0.7}, "work_function_eV": {"clean": 4.3, "with_it": 4.56}, "d_band_centre_of_the_bonded_atoms_when_clean_eV": 1.23, "largest_move_of_a_slab_atom_Å": 0.15, "wavenumbers_cm-1": "17 23 82 114 162 189 255 373 480", "poses_and_their_eV_above_it_on_the_structures_mesh": [["Al to 4 Al and 1 Ti; F to 1 Al", 0.0], ["Al to 4 Al and 1 Ti; I to 1 Al", 0.07]], "structure_Å": "Al1 0.00 0.00 1.30; F2 1.13 -1.33 1.88; I3 -1.08 1.08 3.34; Ti(s) -0.09 0.11 -1.29; Al(s) -1.47 -2.05 -0.06; Al(s) 1.29 2.26 -0.02; Al(s) 1.36 -2.11 0.11; Al(s) -1.48 2.28 -0.01"}, "run_times": ["a search for a fragment's poses with the learned potential PET-MAD (87 atoms): 359 s on 16 vCPUs (AMD EPYC).", "relaxations with a learned potential, and not DFT (87 atoms): 17 s on one shared H100.", "rev-vdW-DF2 relaxation of a slab, 5 runs (84 to 87 atoms): 22 to 112 s each on 16 vCPUs (AMD EPYC, Intel Xeon).", "rev-vdW-DF2 single point on a slab, with a search for lower electronic states, 4 runs (84 to 87 atoms): 16 to 316 s each on 16 vCPUs (AMD EPYC, Intel Xeon).", "r²SCAN+rVV10 single point on a slab, with a search for lower electronic states, 2 runs (84 to 87 atoms): 87 to 142 s each on 16 vCPUs (AMD EPYC).", "optB88-vdW single point on a slab, with a search for lower electronic states, 2 runs (84 to 87 atoms): 23 to 56 s each on 16 vCPUs (AMD EPYC, Intel Xeon).", "RPBE single point on a slab, with a search for lower electronic states, 2 runs (84 to 87 atoms): 21 to 52 s each on 16 vCPUs (AMD EPYC, Intel Xeon).", "rev-vdW-DF2 force constants of an adsorbate by finite differences in the DFT code (87 atoms): 436 s on 16 vCPUs (AMD EPYC)."]}